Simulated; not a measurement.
{"formula": "NbV6Ru5", "space_group": "Cmmm", "property": "relaxed structure and formation energy", "method": {"name": "r²SCAN", "program": "dft", "known_error": "On magnetic metals in our tests, it missed measured formation enthalpies by 0.08 eV per atom and volumes by 2% on average. Its competing phases and elements may have used any of our builds. Put on one zero, their energies agreed within 0.13 meV per atom in nine of ten, but about one magnetic run in fifty ended in another state."}, "notes": ["A learned potential took the relaxation's first steps, and DFT finished it. No distortion of lower symmetry was looked for, except any that an order of spins or orbitals brings, so the crystal may be unstable against one.", "The hull is built from a list of measured and predicted phases of these elements, in the same method. Most of those were relaxed by a learned potential and then loosely by DFT, which in a few left the potential's cell as it was.", "In our tests the cohesive energies of 22 transition metals missed by 0.4 eV per atom on average, and a compound carries its elements' errors in proportion.", "The states at the Fermi level are averaged over about 0.1 eV.", "A label such as V1 counts that element's sites, in the structure's order.", "The formation energy is relative to bcc Nb, bcc V and hcp Ru.", "Our list of phases has no other structure of this formula, so none was compared."], "caution": "Some of these results are doubtful; see the notes after them.", "structure": {"cell": {"a": 4.254, "b": 12.801, "c": 6.021}, "sites": [["Nb", "2a", 0, 0, 0], ["V", "4l", 0, 0.5, 0.2513], ["V", "8n", 0, 0.1661, 0.2493], ["Ru", "2d", 0, 0, 0.5], ["Ru", "4i", 0, 0.3306, 0], ["Ru", "4j", 0, 0.3323, 0.5]], "relaxed_in": "r²SCAN", "before_relaxation": {"source": "a calculated one from the Alexandria database", "space_group": "Cmmm", "cell": {"a": 4.285, "b": 12.884, "c": 6.059}, "sites": [["Nb", "2a", 0, 0, 0], ["V", "4l", 0, 0.5, 0.2512], ["V", "8n", 0, 0.1652, 0.2484], ["Ru", "2d", 0, 0, 0.5], ["Ru", "4i", 0, 0.3302, 0], ["Ru", "4j", 0, 0.3321, 0.5]]}}, "values": {"formation_energy_eV_per_atom": -0.301, "energy_above_hull_meV_per_atom": 52, "cohesive_energy_eV_per_atom": 5.8, "band_gap_eV": 0.0, "states_at_fermi_level_per_eV_per_atom": 0.95, "unenhanced_sommerfeld_coefficient_mJ_per_K2_per_mol_of_atoms": 2.24, "density_g_per_cm3": 9.16, "volume_Å3_per_atom": 13.66, "magnetic_order": "ferromagnetic", "kind_of_order_is_decided_in_this_method": true, "net_moment_μB_per_formula_unit": 1.96, "dimensions_of_bonding": 3, "is_polar": false, "nearest_neighbours_Å": {"V–Ru": 2.59, "Nb–V": 2.6}, "neighbours": {"Nb": "8 V (4 at 2.60 and 4 at 2.61 Å) and 6 Ru (2 at 3.01 and 4 at 3.04 Å)", "V1": "6 Ru (2 at 2.60, 2 at 2.62 and 2 at 2.64 Å), 2 Nb at 2.61 Å and 6 V (1 at 3.00, 4 at 3.01 and 1 at 3.03 Å)", "V2": "7 Ru (1 at 2.59, 2 at 2.60 and 4 at 2.61 Å), 1 Nb at 2.60 Å and 6 V (1 at 3.00, 2 at 3.01 and 3 at 3.02 Å)", "Ru1": "8 V (4 at 2.60 and 4 at 2.61 Å), 2 Nb at 3.01 Å and 4 Ru at 3.02 Å", "Ru2": "8 V (2 at 2.59, 4 at 2.60 and 2 at 2.64 Å), 4 Ru (2 at 2.96 and 2 at 3.01 Å) and 2 Nb at 3.04 Å", "Ru3": "8 V (6 at 2.61 and 2 at 2.62 Å) and 6 Ru (2 at 2.99, 2 at 3.01 and 2 at 3.02 Å)"}, "lowest_mixture_of_other_formulas": [{"formula": "V5Ru3", "space_group": "Cmmm", "share_of_atoms": 0.8, "formation_energy_eV_per_atom": -0.367, "structure_is_from": "Alexandria"}, {"formula": "Nb3Ru5", "space_group": "Pbam", "share_of_atoms": 0.133, "formation_energy_eV_per_atom": -0.292, "structure_is_from": "our own calculations"}, {"formula": "NbRu", "space_group": "Immm", "share_of_atoms": 0.067, "formation_energy_eV_per_atom": -0.309, "structure_is_by_analogy": true}], "energy_above_that_mixture_meV_per_atom": 52}, "notes_on_the_results": {"notes": ["DFT often gives a metal weak moments that the real one lacks, so this one's may not be real."]}, "run_times": {"relaxation_and_ground_state": ["The learned potential PET-OMat, first guess at the structure, which DFT may not use (12 atoms): 8 s on 4 vCPUs (AMD EPYC).", "r²SCAN single point, 15 runs (12 atoms): from 10 s (192 k-points, light settings) to 94 s (192 k-points, spin-polarised, light settings) on 4 vCPUs, summing to 9.1 min.", "r²SCAN single point, 15 runs (spin-polarised): from 9 s to 27 s (both of those: 12 atoms, 192 k-points, light settings) on 16 vCPUs, summing to 4.3 min.", "r²SCAN relaxation, 3 runs (12 atoms): from 10 s (216 k-points, 5 steps) to 29 s (540 k-points, spin-polarised, 4 steps) on 16 vCPUs (AMD EPYC), summing to 58 s.", "r²SCAN single point, 10 runs (24 atoms, 96 k-points, spin-polarised, light settings): 49 s to 2.7 min each on 16 vCPUs, summing to 15 min.", "r²SCAN single point with band energies (12 atoms, 540 k-points, bands at 220 k-points, spin-polarised): 31 s on 16 vCPUs (AMD EPYC).", "Together these used 6.0 vCPU-hours."]}}